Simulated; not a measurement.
{"formula": "BaMg6Zn2", "space_group": "P4/mmm", "property": "orbital make-up of the electronic states", "method": {"name": "r²SCAN, with Löwdin's projections of the states", "program": "our DFT code", "known_error": "In our tests on 61 crystals, our DFT code and VASP agreed within 0.05 eV on a centre and 1 point on a share nine times in ten, but another choice of orbitals often changes a share by 10 to 60% of itself, and typically moves a centre by 0.1 eV, or by 0.3 for an early metal's d and 0.7 for a metal's p."}, "notes": ["Our DFT code projects the states on free atoms' orbitals, made orthogonal by Löwdin's method, and our own script averages over energy, so counts and shares are approximate.", "A shell's centre is the mean energy of the middle 80% of its filled states, over all its element's atoms, and its marks are the means around their 10% and 90% points. Its count includes its share of the bonds, so a formally empty shell has one too.", "In our tests against measurement (in arXiv:1505.05245 and arXiv:2007.11150), r²SCAN put the d states of Zn and Cd 1.6 to 3.2 eV too high.", "Energies are from the Fermi level, and states are counted down to −17 eV. A shell may have gaps between its marks, so its centre is a mean and needn't be a level. Weight in a distant band can pull a mark far out, and the centre too.", "Densities of states are of both spins, and are converged to about 5%, except beside narrow peaks and in dips. Those at the Fermi level are averaged over about 0.1 eV, so beside a steep edge they take in its tail.", "The empty d shell of Ba is projected on for the shares, and not for the counts.", "The d shell of Ba is wide enough to take in part of the neighbours' states, so its weight at the Fermi level can be too high.", "These states are calculated without spin–orbit coupling, which would split Ba 5p."], "caution": "Some of these results are doubtful; see the notes after them.", "values": {"filled_shells": {"Ba 5p": {"electrons_per_atom": 6.0, "centre_eV": -13.65, "lower_mark_eV": -13.7, "upper_mark_eV": -13.5}, "Zn 3d": {"electrons_per_atom": 10.0, "centre_eV": -7.27, "lower_mark_eV": -7.5, "upper_mark_eV": -7.1}}, "states_at_the_fermi_level_per_eV_per_atom": 0.49, "mean_states_per_eV_per_atom_in_ranges_from_the_fermi_level": {"−1.5 to 0 eV": 0.46, "−0.3 to 0 eV": 0.49, "0 to 0.3 eV": 0.48, "0 to 1.5 eV": 0.39}, "shares_at_the_fermi_level_percent": {"Ba 5d": 27, "the rest": 73}, "states_at_the_fermi_level_per_eV_per_atom_of_its_element": {"Ba 5d": 1.19, "Zn 3d": 0.006}}, "structure": {"cell": {"a": 4.67, "c": 10.091}, "sites": [["Ba", "1a", 0, 0, 0], ["Mg", "1b", 0, 0, 0.5], ["Mg", "1d", 0.5, 0.5, 0.5], ["Mg", "4i", 0, 0.5, 0.2913], ["Zn", "2h", 0.5, 0.5, 0.1313]], "relaxed_in": "r²SCAN", "starting_structure": "a calculated one from the Alexandria database"}, "ground_state": {"method": "r²SCAN", "program": "our DFT code", "energy_above_hull_meV_per_atom": 28, "magnetic_order": "none"}, "notes_on_the_results": {"notes": ["Within 1.5 eV of the Fermi level the density of states, per eV and atom and averaged over about 0.1 eV, is highest (0.54) at −0.80 eV. Within 1.5 eV of the Fermi level it is lowest (0.30) at +1.20 eV.", "The rest of the states lies in shells that aren't named, such as most elements' outer s, or in no orbital, as between the atoms. At the Fermi level it is so large that the named shells are a poor description. Most metals' empty p shells aren't projected on, so their neighbours' counts and shares take in part of that weight."]}, "run_times": {"this_property": ["Our DFT code, r²SCAN single point with density of states, 2 runs (9 atoms, 256 k-points, 1,372-point k-mesh for the density of states): 18 to 21 s each on 16 vCPUs (AMD EPYC).", "Of these, the runs added for the analysis of the shells (methods run: r²SCAN) used 4.8 vCPU-minutes.", "Of these, the runs added for the analysis of the Fermi level (methods run: r²SCAN) used 5.6 vCPU-minutes.", "A calculation may also rest on runs that weren't added for it."]}}